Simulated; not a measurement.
{"formula": "CuMn4S8", "space_group": "F-43m", "property": "magnetic ground state among collinear orders", "method": {"name": "r²SCAN", "program": "dft", "known_error": "On metals of V to Ni other than oxides and halides in our tests, it told rightly whether a magnet has a net moment or is an antiferromagnet in 82 of 96, made strong magnets' net moments 14% too large on average, and gave moments to 13 of 22 that have no magnetic order. Its competing phases and elements may have used any of our builds. Put on one zero, their energies agreed within 0.13 meV per atom in nine of ten, but about one magnetic run in fifty ended in another state."}, "notes": ["The moments are spins alone, and a site's is that within a sphere whose radius is about 0.4 of its atom's shortest bond.", "A label such as S1 counts that element's sites, in the structure's order.", "The polarisation is averaged over about 0.1 eV.", "Moments that are too large can reverse the polarisation's sign, as they do in iron.", "In our tests r²SCAN made most magnetic metals' net moments too large, a few by over half. A weak moment can be several times too large, and even a large one may not be real.", "Without a U, r²SCAN can turn an insulating sulfide or selenide with moments into a metal, as r²SCAN did GaV₄S₈ in our tests, though most such metals had no gap in HSE06 either."], "caution": "Some of these results are doubtful; see the notes after them.", "structure": {"cell": {"a": 9.762}, "sites": [["Cu", "4a", 0, 0, 0], ["Mn", "16e", 0.3784, 0.3784, 0.3784], ["S", "16e", 0.1329, 0.1329, 0.1329], ["S", "16e", 0.619, 0.619, 0.619]], "relaxed_in": "r²SCAN", "starting_structure": "a calculated one from the Alexandria database"}, "values": {"magnetic_order": "ferromagnetic", "kind_of_order_is_decided_in_this_method": true, "net_moment_μB_per_formula_unit": 12.99, "magnetisation_T": 0.65, "site_moments_μB": {"Cu": -0.11, "Mn": 3.27, "S1": -0.09, "S2": -0.11}, "spin_polarisation_at_fermi_level_percent": 91, "list_of_orders": [{"order": "parallel spins", "energy_meV_per_magnetic_atom": 0}, {"order": "spins opposed in half of the Mn–Mn pairs at 3.36 Å, none at 3.55 Å and half at 5.98 Å", "energy_meV_per_magnetic_atom": 30}, {"order": "spins opposed in 2/3 of the Mn–Mn pairs at 3.36 Å, 2/3 at 3.55 Å and 2/3 at 5.98 Å", "energy_meV_per_magnetic_atom": 33}, {"order": "spins opposed in 2/3 of the Mn–Mn pairs at 3.36 Å, none at 3.55 Å and 2/3 at 5.98 Å", "energy_meV_per_magnetic_atom": 35}]}, "ground_state": {"method": "r²SCAN", "program": "dft", "energy_above_hull_meV_per_atom": 6}, "notes_on_the_results": {"notes": ["By their coarse meshes of k-points, the list's energies can be several meV off.", "This is the lowest state found from 11 collinear starts. The list's distances and energies, per Mn, are from rougher runs with fewer k-points, on the structure relaxed from parallel spins. With the two compared states relaxed and with the full k-points, the best other state (spins opposed in 2/3 of the pairs at 3.36 Å, none at 3.55 Å and 2/3 at 5.98 Å) lies 22 meV per Mn higher. The list leaves out further states, from +56 up.", "It isn't a half-metal: the minority spin has a gap of 0.36 eV, but the Fermi level lies 0.07 eV above it."]}}